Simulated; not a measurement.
{"series": "Capture at the levels of S_O–v_Ga in β-Ga₂O₃", "what_changes": "the charge", "about": "These values are gathered from the members' own records, and the series may have further members that aren't given here. A pair of members is compared in the methods that have both. The methods disagree on it if two put it in opposite orders, each by more than any stated margin, and it's otherwise too close to tell if one is within that margin. Signs are counted likewise. A percentage is null where the mean size is within the margin. Agreement between methods doesn't show that they're right.", "quantities": [{"quantity": "the level above the valence band, in eV", "methods_and_checks": ["DFT, in supercells of 120 to 224 sites, with the screened hybrid HSE06, r²SCAN with 1/ε∞ of exact exchange (DD-r²SCAN), the middle-range hybrid HISS and plain r²SCAN. Each has its own band edges and its own curves, along the line between the two charges' minima. A small v is a vacancy. HSE06's levels passed their lab check, missing 55 measured ones, mostly in Si, Ge and GaN, by 0.13 eV on average (10% of the gap), while HISS's and r²SCAN's failed it. HSE06's differences within a host missed by 0.14 eV, nearly their own mean size, its only three in oxides were about 0.4 eV too shallow, and no gate oxide or silicon nitride was checked."], "members": [{"member": "(+3/+2)", "note": "It lies on site 1 of Ga's 2 kinds (4 O at a mean 1.84 Å in the crystal) and site 3 of O's 3 kinds (3 Ga at a mean 1.87 Å in the crystal). +2 is never the stable charge. Its own record has further notes. In S_O–v_Ga(+3), S has left its site. In S_O–v_Ga(+2), S has left its site. The search for starts, in HSE06 or r²SCAN, met a state well under its own lowest S_O–v_Ga(+3), at this charge or another, in which the host had rearranged further or another defect had formed. That state wasn't taken as a start. The search for starts, in HSE06 or r²SCAN, met a state well under its own lowest S_O–v_Ga(+2), at this charge or another, in which the host had rearranged further or another defect had formed. That state wasn't taken as a start.", "HSE06": 3.37, "DD-r²SCAN": 4.11, "HISS": 4.15, "r²SCAN": 2.39}, {"member": "(0/-1)", "note": "It lies on site 1 of Ga's 2 kinds (4 O at a mean 1.84 Å in the crystal) and site 3 of O's 3 kinds (3 Ga at a mean 1.87 Å in the crystal). Its own record has further notes. The search for starts, in HSE06 or r²SCAN, met a state well under its own lowest S_O–v_Ga(0), at this charge or another, in which the host had rearranged further or another defect had formed. That state wasn't taken as a start. The search for starts, in HSE06 or r²SCAN, met a state well under its own lowest S_O–v_Ga(-1), at this charge or another, in which the host had rearranged further or another defect had formed. That state wasn't taken as a start.", "HSE06": 2.94, "DD-r²SCAN": 3.66, "HISS": 3.55, "r²SCAN": 2.15}, {"member": "(-2/-3)", "note": "It lies on site 1 of Ga's 2 kinds (4 O at a mean 1.84 Å in the crystal) and site 1 of O's 3 kinds (3 Ga at a mean 1.91 Å in the crystal). -2 is never the stable charge.", "HSE06": 2.95, "DD-r²SCAN": 3.71, "HISS": 3.63, "r²SCAN": 2.19}], "agreement": {"margin": 0.03, "all methods": {"on_each_member's_sign": {"disagree": 0}, "on_each_pair's_order": {"disagree": 0}}, "DD-r²SCAN against HSE06": {"on_each_member's_sign": {"disagree": 0}, "on_each_pair's_order": {"disagree": 0}, "mean_difference": 0.74, "mean_absolute_difference_as_percent_of_the_mean_size": 24.0, "mean_absolute_difference_in_changes_between_members_as_percent_of_their_mean_size": 9.3}, "HISS against HSE06": {"on_each_member's_sign": {"disagree": 0}, "on_each_pair's_order": {"disagree": 0}, "mean_difference": 0.69, "mean_absolute_difference_as_percent_of_the_mean_size": 22.4, "mean_absolute_difference_in_changes_between_members_as_percent_of_their_mean_size": 39.5}, "r²SCAN against HSE06": {"on_each_member's_sign": {"disagree": 0}, "on_each_pair's_order": {"disagree": 0}, "mean_difference": -0.843, "mean_absolute_difference_as_percent_of_the_mean_size": 27.3, "mean_absolute_difference_in_changes_between_members_as_percent_of_their_mean_size": 51.2}}}, {"quantity": "the mean of the two charges' relaxation energies, in eV", "methods_and_checks": ["DFT, in supercells of 120 to 224 sites, with the screened hybrid HSE06, r²SCAN with 1/ε∞ of exact exchange (DD-r²SCAN), the middle-range hybrid HISS and plain r²SCAN. Each has its own band edges and its own curves, along the line between the two charges' minima. A small v is a vacancy. These missed their lab check: 20 in HSE06, mostly in GaN, were too large by 0.17 eV on average (53% of their mean), as an offset and not a factor, though changes within a host were good to 28%."], "members": [{"member": "(+3/+2)", "note": "It lies on site 1 of Ga's 2 kinds (4 O at a mean 1.84 Å in the crystal) and site 3 of O's 3 kinds (3 Ga at a mean 1.87 Å in the crystal). +2 is never the stable charge. Its own record has further notes. In S_O–v_Ga(+3), S has left its site. In S_O–v_Ga(+2), S has left its site. HSE06's, DD-r²SCAN's, HISS's and r²SCAN's rest on an extended curve.", "HISS": 1.81}, {"member": "(0/-1)", "note": "It lies on site 1 of Ga's 2 kinds (4 O at a mean 1.84 Å in the crystal) and site 3 of O's 3 kinds (3 Ga at a mean 1.87 Å in the crystal). Its own record has further notes.", "HSE06": 1.26, "DD-r²SCAN": 1.34, "HISS": 1.38, "r²SCAN": 1.11}, {"member": "(-2/-3)", "note": "It lies on site 1 of Ga's 2 kinds (4 O at a mean 1.84 Å in the crystal) and site 1 of O's 3 kinds (3 Ga at a mean 1.91 Å in the crystal). -2 is never the stable charge.", "DD-r²SCAN": 1.03, "HISS": 1.05, "r²SCAN": 0.91}]}, {"quantity": "the classical barrier to capturing an electron, in eV, where the level is in the gap and the curves give one under 2.5", "methods_and_checks": ["DFT, in supercells of 120 to 224 sites, with the screened hybrid HSE06, r²SCAN with 1/ε∞ of exact exchange (DD-r²SCAN), the middle-range hybrid HISS and plain r²SCAN. Each has its own band edges and its own curves, along the line between the two charges' minima. A small v is a vacancy. These missed their lab check: half of 16 in HSE06 were 0.12 to 2.3 eV where the measured activation energy is under 0.09, so a high one doesn't show that the real capture is slow."], "members": [{"member": "(+3/+2)", "note": "It lies on site 1 of Ga's 2 kinds (4 O at a mean 1.84 Å in the crystal) and site 3 of O's 3 kinds (3 Ga at a mean 1.87 Å in the crystal). +2 is never the stable charge. Its own record has further notes. In S_O–v_Ga(+3), S has left its site. In S_O–v_Ga(+2), S has left its site. HSE06's, DD-r²SCAN's, HISS's and r²SCAN's rest on an extended curve.", "DD-r²SCAN": 0.01, "HISS": 0.05}, {"member": "(0/-1)", "note": "It lies on site 1 of Ga's 2 kinds (4 O at a mean 1.84 Å in the crystal) and site 3 of O's 3 kinds (3 Ga at a mean 1.87 Å in the crystal). Its own record has further notes.", "HSE06": 0.0, "DD-r²SCAN": 0.04, "HISS": 0.03, "r²SCAN": 0.02}, {"member": "(-2/-3)", "note": "It lies on site 1 of Ga's 2 kinds (4 O at a mean 1.84 Å in the crystal) and site 1 of O's 3 kinds (3 Ga at a mean 1.91 Å in the crystal). -2 is never the stable charge.", "HSE06": 0.02, "r²SCAN": 0.0}]}, {"quantity": "the classical barrier to capturing a hole, in eV, where the level is in the gap and the curves give one under 2.5", "methods_and_checks": ["DFT, in supercells of 120 to 224 sites, with the screened hybrid HSE06, r²SCAN with 1/ε∞ of exact exchange (DD-r²SCAN), the middle-range hybrid HISS and plain r²SCAN. Each has its own band edges and its own curves, along the line between the two charges' minima. A small v is a vacancy. These missed their lab check: half of 16 in HSE06 were 0.12 to 2.3 eV where the measured activation energy is under 0.09, so a high one doesn't show that the real capture is slow."], "members": [{"member": "(+3/+2)", "note": "It lies on site 1 of Ga's 2 kinds (4 O at a mean 1.84 Å in the crystal) and site 3 of O's 3 kinds (3 Ga at a mean 1.87 Å in the crystal). +2 is never the stable charge. Its own record has further notes. In S_O–v_Ga(+3), S has left its site. In S_O–v_Ga(+2), S has left its site."}, {"member": "(0/-1)", "note": "It lies on site 1 of Ga's 2 kinds (4 O at a mean 1.84 Å in the crystal) and site 3 of O's 3 kinds (3 Ga at a mean 1.87 Å in the crystal). Its own record has further notes. DD-r²SCAN's and HISS's rest on an extended curve."}, {"member": "(-2/-3)", "note": "It lies on site 1 of Ga's 2 kinds (4 O at a mean 1.84 Å in the crystal) and site 1 of O's 3 kinds (3 Ga at a mean 1.91 Å in the crystal). -2 is never the stable charge. HSE06's, DD-r²SCAN's, HISS's and r²SCAN's rest on an extended curve."}]}]}